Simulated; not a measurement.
{"formula": "C10H8N2O2", "space_group": "C2/c", "property": "refractive index and optical absorption", "method": {"name": "r²SCAN+rVV10 by independent particles, moved to HSE06's gap, without excitons, local fields, phonons or spin–orbit coupling", "program": "dft", "known_error": "In our tests on three crystals of molecules or rare-gas atoms the refractive index was 6 to 9% too high, partly because their relaxed cells are denser than the measured ones."}, "notes": ["Local fields, which are strong in a molecule or a molecular ion, would lower the index most along its bonds, and can halve the birefringence, though they hardly changed a carbonate's.", "The onsets rest on HSE06's gap, which is too narrow in such crystals, and leave out excitons, which lower a real edge and so take back much of that error, or reverse it. In our two tests, that gap lay 0.3 and 0.4 eV above the measured edge of absorption.", "Coordinates of k are in the reciprocal axes of the conventional cell.", "The remaining notes are on the crystal's structure and ground state.", "In a crystal of molecules, the gap in r²SCAN+rVV10 was typically 35 to 45% narrower than by G₀W₀ in our tests."], "values": {"refractive_index_at_long_wavelengths": 1.94, "electronic_permittivity": 3.75, "refractive_index_at_589_nm": 2.03, "refractive_index_at_589_nm_by_polarisation": {"at 42° from c": 1.76, "along b": 2.12, "at 24° from a": 2.19}, "birefringence_at_long_wavelengths": 0.377, "birefringence_at_589_nm": 0.428, "abbe_number": 13, "onset_of_direct_absorption_at_1_per_μm_eV": 3.7, "onset_above_band_gap_eV": 0.01, "onset_of_direct_absorption_at_10_per_μm_eV": 3.77, "direct_absorption_at_589_nm_per_μm": 0, "efficiency_of_an_ideal_solar_cell_0.5_μm_thick_by_direct_absorption_percent": 0.5}, "structure": {"cell": {"a": 12.314, "b": 5.367, "c": 12.236, "beta": 107.22}, "sites": [["C", "8f", 0.0377, 0.0074, 0.2137], ["C", "8f", 0.0954, 0.2089, 0.0684], ["C", "8f", 0.1137, 0.1845, 0.7163], ["C", "8f", 0.1746, 0.0246, 0.0731], ["C", "8f", 0.1845, 0.1765, 0.6469], ["H", "8f", 0.0793, 0.3653, 0.0094], ["H", "8f", 0.115, 0.3387, 0.7739], ["H", "8f", 0.2279, 0.0369, 0.017], ["H", "8f", 0.2468, 0.3208, 0.6508], ["O", "8f", 0.0518, 0.3642, 0.3726], ["N", "8f", 0.0263, 0.1995, 0.1371]], "relaxed_in": "r²SCAN+rVV10", "starting_structure": "a measured one from the Crystallography Open Database"}, "ground_state": {"method": "r²SCAN+rVV10", "program": "dft", "energy_above_hull_meV_per_atom": 383, "magnetic_order": "none"}, "notes_on_the_results": {"notes": ["Every transition is moved up by 0.80 eV, which makes the least direct gap 3.70 eV, as in HSE06. That is also its band gap, to within 0.02 eV.", "The transition across r²SCAN+rVV10's least direct gap, at a point near k = (0.26, 0.2, −0.36), is weak: its Kane energy 2|p|²/m is 0.15 eV, as a mean over polarisations. The first transition at that point whose mean Kane energy is 1 eV or more lies 0.99 eV higher. But absorption is strong just above that gap, so the transition across the least direct gap doesn't describe the edge.", "The polarisations' onsets lie close together: their spread, from where one reaches 1 per μm to where all do, is 0.04 eV.", "Up to 11 eV, the mean ε₂, smoothed by 0.1 eV, has 5 peaks, of which the lowest in energy and the most prominent are 2.7 at 3.9 eV, 6.3 at 4.6 eV, 5.8 at 5.3 eV and 2.3 at 6.7 eV.", "The remaining notes are on the crystal's structure and ground state.", "Its volume ends 6% smaller than in the measured structure from which it began. The calculation leaves out thermal and zero-point expansion."]}, "run_times": {"this_property": ["HSE06 single point with band energies (44 atoms, 30 k-points, bands at 6 k-points): 25 s on 16 vCPUs (Intel Xeon).", "r²SCAN+rVV10 single point with independent-particle optics (44 atoms, 48 k-points, 24-point k-mesh for the optics, 169 bands, k·p interpolation between the k-points): 42 s on 16 vCPUs (Intel Xeon).", "r²SCAN+rVV10 single point with independent-particle optics (44 atoms, 48 k-points, 1 k-point for the optics, 60 empty bands): 30 s on 16 vCPUs (Intel Xeon).", "Together these used 26 vCPU-minutes."]}}